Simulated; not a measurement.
{"formula": "K2NaMgBr5", "space_group": "Cmc2_1", "property": "effective masses", "method": {"name": "r²SCAN+rVV10 without spin–orbit coupling or phonons, as the bare bands' conductivity masses, averaged over each edge's carriers at 300 K", "program": "The DFT code and BoltzTraP2 26.3.1", "known_error": "We have no test on bands as narrow as its holes', whose masses depend strongly on the functional, and whose real carriers often hop as small polarons, while in our tests the electrons' masses of 12 semiconductors were 8% off HSE06's."}, "notes": ["A carrier's mass is the harmonic mean over directions.", "The distance to the next band is the least at one k-point, among the states within 0.1 eV of the edge.", "Coordinates of k are in the reciprocal axes of the conventional cell.", "The remaining notes are on the crystal's structure and ground state.", "The gap of a halide in r²SCAN+rVV10 is typically 25 to 35% too narrow, by our tests."], "values": {"electron_mass_mₑ": 0.36, "electron_masses_by_direction_mₑ": {"along a": 0.33, "along c": 0.37, "along b": 0.38}, "electron_density_of_states_mass_mₑ": 0.36, "effective_density_of_conduction_states_at_300_K_per_cm3": 5.4e+18, "conduction_bottom_at": "Γ", "distance_to_the_next_conduction_band_eV": 0.84, "hole_mass_mₑ": 10, "hole_masses_by_direction_mₑ": {"along c": 6.2, "along b": 12, "along a": 20}, "hole_density_of_states_mass_mₑ": 13, "effective_density_of_valence_states_at_300_K_per_cm3": 1.1e+21, "valence_top_at": "near k = (0, 0.67, 0)", "distance_to_the_next_valence_band_eV": 0.0}, "structure": {"cell": {"a": 4.317, "b": 18.042, "c": 13.706}, "sites": [["K", "4a", 0, 0.1096, 0], ["K", "4a", 0, 0.1522, 0.3787], ["Na", "4a", 0, 0.2131, 0.6687], ["Mg", "4a", 0, 0.4739, 0.2456], ["Br", "4a", 0, 0.0471, 0.6473], ["Br", "4a", 0, 0.2822, 0.0298], ["Br", "4a", 0, 0.3316, 0.31], ["Br", "4a", 0, 0.3791, 0.6906], ["Br", "4a", 0, 0.4848, 0.9202]], "relaxed_in": "r²SCAN+rVV10", "starting_structure": "a calculated one from the Alexandria database"}, "ground_state": {"method": "r²SCAN+rVV10", "program": "dft", "energy_above_hull_meV_per_atom": 30, "magnetic_order": "none"}, "run_times": {"this_property": ["r²SCAN+rVV10 single point with band energies, 5 runs (18 atoms, 20 k-points): from 7 s (bands at 28 k-points) to 1.8 min (bands at 320 k-points) on 16 vCPUs, summing to 5.0 min.", "r²SCAN+rVV10 single point with band energies, 2 runs (18 atoms, 20 k-points): 19 s (bands at 1 k-point) and 25 s (bands at 5 k-points) on 4 vCPUs (Intel Xeon).", "BoltzTraP2, band interpolation and Boltzmann transport (18 atoms, 11 bands, 325 irreducible k-points): 11 s on 4 vCPUs (Intel Xeon).", "Together these used 84 vCPU-minutes."]}}